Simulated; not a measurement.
{"series": "Wet etching by water, with 3 further water molecules: Si–CH₃, with OH or OSiH₃ on the centre", "what_changes": "the number of OSiH₃ groups on the centre", "about": "These values are gathered from the members' own records, and the series may have further members that aren't given here. A pair of members is compared in the methods that have both. The methods disagree on it if two put it in opposite orders, each by more than any stated margin, and it's otherwise too close to tell if one is within that margin. Signs are counted likewise. A percentage is null where the mean size is within the margin. Agreement between methods doesn't show that they're right.", "quantities": [{"quantity": "the free-energy barrier at 25 °C, in kJ/mol, as the largest rise from the separate reactants, their complex or an intermediate", "methods_and_checks": ["Each cluster is a free molecule, whose name gives the bond that breaks after a dash, or as atoms 1 and 2 of its SMILES, and one step's rate isn't a film's etch rate. The functionals' values are def2-TZVPD single points by PySCF 2.15.1, in SMD water unless another continuum is named, on B3LYP-D4's structures, which a learned potential proposed, and with B3LYP-D4's vibrations. Any CCSD(T) is Psi4 1.11's DLPNO, with MP2's correction to the basis limit and ωB97M-V's solvation. The separate reactants are the cluster alone, and the etchant with its waters, each at 1 mol/L but for water, which is pure. Every method's barrier is along the path whose top is the lowest found by ωB97M-V, though it may start from a minimum beside that path, and every method's highest free energy is on that same path, which needn't be the lowest by the other methods. These calculations missed their check against measurements. ωB97M-V's barriers are 13 kJ/mol (17%) off on average for molecules in water, and order 49 of 53 clearly different pairs rightly, but its differences are about as far off as the measured ones are large. Against films' etch rates it's 27 kJ/mol (30%) off for Si, Ge and their compounds, and 44 (54%) too low for metals' oxides. It orders only 24 of 35 clear pairs of films rightly, and wrongly makes nitride faster than silica in dilute HF, and Ge slower than Si in H₂O₂."], "members": [{"member": "Si(OH)₃–CH₃", "note": "Associative.", "ωB97M-V": 207.9, "PBE0-D3(BJ)": 201.1, "r²SCAN-D4": 185.5, "LC-ωPBE-D3(BJ)": 207.9, "CCSD(T)": 220.0, "ωB97M-V in C-PCM": 214.1}, {"member": "Si(OSiH₃)(OH)₂–CH₃", "note": "Associative. Its record lists a doubt.", "ωB97M-V": 199.3, "PBE0-D3(BJ)": 193.4, "r²SCAN-D4": 180.0, "LC-ωPBE-D3(BJ)": 202.6, "CCSD(T)": 211.1, "ωB97M-V in C-PCM": 205.2}, {"member": "Si(OSiH₃)₂(OH)–CH₃", "note": "Associative.", "ωB97M-V": 206.0, "PBE0-D3(BJ)": 199.6, "r²SCAN-D4": 183.9, "LC-ωPBE-D3(BJ)": 205.6, "ωB97M-V in C-PCM": 211.6}, {"member": "Si(OSiH₃)₃–CH₃", "note": "Associative. Its record lists a doubt.", "ωB97M-V": 206.5, "PBE0-D3(BJ)": 200.1, "r²SCAN-D4": 185.2, "LC-ωPBE-D3(BJ)": 205.0, "CCSD(T)": 220.9, "ωB97M-V in C-PCM": 213.2}], "agreement": {"margin": 4.0, "all methods": {"on_each_member's_sign": {"agree": 4, "disagree": 0}, "on_each_pair's_order": {"agree": 1, "disagree": 0, "too_close_to_tell": 5}}, "PBE0-D3(BJ) against ωB97M-V": {"on_each_member's_sign": {"agree": 4, "disagree": 0}, "on_each_pair's_order": {"agree": 3, "disagree": 0, "too_close_to_tell": 3}, "mean_difference": -6.38, "mean_absolute_difference_as_percent_of_the_mean_size": 3.1, "mean_absolute_difference_in_changes_between_members_as_percent_of_their_mean_size": 10.3}, "r²SCAN-D4 against ωB97M-V": {"on_each_member's_sign": {"agree": 4, "disagree": 0}, "on_each_pair's_order": {"agree": 2, "disagree": 0, "too_close_to_tell": 4}, "mean_difference": -21.3, "mean_absolute_difference_as_percent_of_the_mean_size": 10.4, "mean_absolute_difference_in_changes_between_members_as_percent_of_their_mean_size": 38.4}, "LC-ωPBE-D3(BJ) against ωB97M-V": {"on_each_member's_sign": {"agree": 4, "disagree": 0}, "on_each_pair's_order": {"agree": 1, "disagree": 0, "too_close_to_tell": 5}, "mean_difference": 0.35, "mean_absolute_difference_as_percent_of_the_mean_size": 0.6, "mean_absolute_difference_in_changes_between_members_as_percent_of_their_mean_size": 56.3}, "ωB97M-V in C-PCM against ωB97M-V": {"on_each_member's_sign": {"agree": 4, "disagree": 0}, "on_each_pair's_order": {"agree": 3, "disagree": 0, "too_close_to_tell": 3}, "mean_difference": 6.1, "mean_absolute_difference_as_percent_of_the_mean_size": 3.0, "mean_absolute_difference_in_changes_between_members_as_percent_of_their_mean_size": 13.7}, "CCSD(T) against ωB97M-V": {"on_each_member's_sign": {"agree": 3, "disagree": 0}, "on_each_pair's_order": {"agree": 2, "disagree": 0, "too_close_to_tell": 1}, "mean_difference": 12.8, "mean_absolute_difference_as_percent_of_the_mean_size": 6.2, "mean_absolute_difference_in_changes_between_members_as_percent_of_their_mean_size": 30.2}}}, {"quantity": "the path's highest free energy above the separate reactants at 25 °C, in kJ/mol", "methods_and_checks": ["Each cluster is a free molecule, whose name gives the bond that breaks after a dash, or as atoms 1 and 2 of its SMILES, and one step's rate isn't a film's etch rate. The functionals' values are def2-TZVPD single points by PySCF 2.15.1, in SMD water unless another continuum is named, on B3LYP-D4's structures, which a learned potential proposed, and with B3LYP-D4's vibrations. Any CCSD(T) is Psi4 1.11's DLPNO, with MP2's correction to the basis limit and ωB97M-V's solvation. The separate reactants are the cluster alone, and the etchant with its waters, each at 1 mol/L but for water, which is pure. Every method's barrier is along the path whose top is the lowest found by ωB97M-V, though it may start from a minimum beside that path, and every method's highest free energy is on that same path, which needn't be the lowest by the other methods. These calculations missed their check against measurements. ωB97M-V's barriers are 13 kJ/mol (17%) off on average for molecules in water, and order 49 of 53 clearly different pairs rightly, but its differences are about as far off as the measured ones are large. Against films' etch rates it's 27 kJ/mol (30%) off for Si, Ge and their compounds, and 44 (54%) too low for metals' oxides. It orders only 24 of 35 clear pairs of films rightly, and wrongly makes nitride faster than silica in dilute HF, and Ge slower than Si in H₂O₂."], "members": [{"member": "Si(OH)₃–CH₃", "ωB97M-V": 207.9, "PBE0-D3(BJ)": 201.1, "r²SCAN-D4": 185.5, "LC-ωPBE-D3(BJ)": 207.9, "CCSD(T)": 220.0, "ωB97M-V in C-PCM": 214.1}, {"member": "Si(OSiH₃)(OH)₂–CH₃", "ωB97M-V": 199.3, "PBE0-D3(BJ)": 193.4, "r²SCAN-D4": 180.0, "LC-ωPBE-D3(BJ)": 202.6, "CCSD(T)": 211.1, "ωB97M-V in C-PCM": 205.2}, {"member": "Si(OSiH₃)₂(OH)–CH₃", "ωB97M-V": 206.0, "PBE0-D3(BJ)": 199.6, "r²SCAN-D4": 183.9, "LC-ωPBE-D3(BJ)": 205.6, "ωB97M-V in C-PCM": 211.6}, {"member": "Si(OSiH₃)₃–CH₃", "ωB97M-V": 206.5, "PBE0-D3(BJ)": 200.1, "r²SCAN-D4": 185.2, "LC-ωPBE-D3(BJ)": 205.0, "CCSD(T)": 220.9, "ωB97M-V in C-PCM": 213.2}], "agreement": {"margin": 4.0, "all methods": {"on_each_member's_sign": {"agree": 4, "disagree": 0}, "on_each_pair's_order": {"agree": 1, "disagree": 0, "too_close_to_tell": 5}}, "PBE0-D3(BJ) against ωB97M-V": {"on_each_member's_sign": {"agree": 4, "disagree": 0}, "on_each_pair's_order": {"agree": 3, "disagree": 0, "too_close_to_tell": 3}, "mean_difference": -6.38, "mean_absolute_difference_as_percent_of_the_mean_size": 3.1, "mean_absolute_difference_in_changes_between_members_as_percent_of_their_mean_size": 10.3}, "r²SCAN-D4 against ωB97M-V": {"on_each_member's_sign": {"agree": 4, "disagree": 0}, "on_each_pair's_order": {"agree": 2, "disagree": 0, "too_close_to_tell": 4}, "mean_difference": -21.3, "mean_absolute_difference_as_percent_of_the_mean_size": 10.4, "mean_absolute_difference_in_changes_between_members_as_percent_of_their_mean_size": 38.4}, "LC-ωPBE-D3(BJ) against ωB97M-V": {"on_each_member's_sign": {"agree": 4, "disagree": 0}, "on_each_pair's_order": {"agree": 1, "disagree": 0, "too_close_to_tell": 5}, "mean_difference": 0.35, "mean_absolute_difference_as_percent_of_the_mean_size": 0.6, "mean_absolute_difference_in_changes_between_members_as_percent_of_their_mean_size": 56.3}, "ωB97M-V in C-PCM against ωB97M-V": {"on_each_member's_sign": {"agree": 4, "disagree": 0}, "on_each_pair's_order": {"agree": 3, "disagree": 0, "too_close_to_tell": 3}, "mean_difference": 6.1, "mean_absolute_difference_as_percent_of_the_mean_size": 3.0, "mean_absolute_difference_in_changes_between_members_as_percent_of_their_mean_size": 13.7}, "CCSD(T) against ωB97M-V": {"on_each_member's_sign": {"agree": 3, "disagree": 0}, "on_each_pair's_order": {"agree": 2, "disagree": 0, "too_close_to_tell": 1}, "mean_difference": 12.8, "mean_absolute_difference_as_percent_of_the_mean_size": 6.2, "mean_absolute_difference_in_changes_between_members_as_percent_of_their_mean_size": 30.2}}}, {"quantity": "the free energy of the whole reaction with the neutral reagent, between separate molecules with no explicit water at 25 °C, in kJ/mol", "methods_and_checks": ["Each cluster is a free molecule, whose name gives the bond that breaks after a dash, or as atoms 1 and 2 of its SMILES, and one step's rate isn't a film's etch rate. The functionals' values are def2-TZVPD single points by PySCF 2.15.1, in SMD water unless another continuum is named, on B3LYP-D4's structures, which a learned potential proposed, and with B3LYP-D4's vibrations. Any CCSD(T) is Psi4 1.11's DLPNO, with MP2's correction to the basis limit and ωB97M-V's solvation. The separate reactants are the cluster alone, and the etchant with its waters, each at 1 mol/L but for water, which is pure.", "Against eight measured equilibria, ωB97M-V's net reactions are 28 kJ/mol (109%) too favourable for the four in which HF replaces a borate's OH, and 6 (47%) off on average for the rest."], "members": [{"member": "Si(OH)₃–CH₃", "ωB97M-V": -99.2, "PBE0-D3(BJ)": -93.7, "r²SCAN-D4": -103.7, "LC-ωPBE-D3(BJ)": -94.5, "CCSD(T)": -100.1, "ωB97M-V in C-PCM": -107.6}, {"member": "Si(OSiH₃)(OH)₂–CH₃", "ωB97M-V": -99.1, "PBE0-D3(BJ)": -93.6, "r²SCAN-D4": -103.5, "LC-ωPBE-D3(BJ)": -94.5, "CCSD(T)": -100.4, "ωB97M-V in C-PCM": -107.3}, {"member": "Si(OSiH₃)₂(OH)–CH₃", "ωB97M-V": -96.2, "PBE0-D3(BJ)": -90.3, "r²SCAN-D4": -100.6, "LC-ωPBE-D3(BJ)": -90.8, "CCSD(T)": -98.0, "ωB97M-V in C-PCM": -104.9}, {"member": "Si(OSiH₃)₃–CH₃", "ωB97M-V": -94.9, "PBE0-D3(BJ)": -88.9, "r²SCAN-D4": -99.1, "LC-ωPBE-D3(BJ)": -89.6, "CCSD(T)": -96.8, "ωB97M-V in C-PCM": -103.2}], "agreement": {"margin": 4.0, "all methods": {"on_each_member's_sign": {"agree": 4, "disagree": 0}, "on_each_pair's_order": {"agree": 0, "disagree": 0, "too_close_to_tell": 6}}, "PBE0-D3(BJ) against ωB97M-V": {"on_each_member's_sign": {"agree": 4, "disagree": 0}, "on_each_pair's_order": {"agree": 2, "disagree": 0, "too_close_to_tell": 4}, "mean_difference": 5.73, "mean_absolute_difference_as_percent_of_the_mean_size": 5.9, "mean_absolute_difference_in_changes_between_members_as_percent_of_their_mean_size": null}, "r²SCAN-D4 against ωB97M-V": {"on_each_member's_sign": {"agree": 4, "disagree": 0}, "on_each_pair's_order": {"agree": 2, "disagree": 0, "too_close_to_tell": 4}, "mean_difference": -4.37, "mean_absolute_difference_as_percent_of_the_mean_size": 4.5, "mean_absolute_difference_in_changes_between_members_as_percent_of_their_mean_size": null}, "LC-ωPBE-D3(BJ) against ωB97M-V": {"on_each_member's_sign": {"agree": 4, "disagree": 0}, "on_each_pair's_order": {"agree": 2, "disagree": 0, "too_close_to_tell": 4}, "mean_difference": 5.0, "mean_absolute_difference_as_percent_of_the_mean_size": 5.1, "mean_absolute_difference_in_changes_between_members_as_percent_of_their_mean_size": null}, "CCSD(T) against ωB97M-V": {"on_each_member's_sign": {"agree": 4, "disagree": 0}, "on_each_pair's_order": {"agree": 0, "disagree": 0, "too_close_to_tell": 6}, "mean_difference": -1.47, "mean_absolute_difference_as_percent_of_the_mean_size": 1.5, "mean_absolute_difference_in_changes_between_members_as_percent_of_their_mean_size": null}, "ωB97M-V in C-PCM against ωB97M-V": {"on_each_member's_sign": {"agree": 4, "disagree": 0}, "on_each_pair's_order": {"agree": 2, "disagree": 0, "too_close_to_tell": 4}, "mean_difference": -8.4, "mean_absolute_difference_as_percent_of_the_mean_size": 8.6, "mean_absolute_difference_in_changes_between_members_as_percent_of_their_mean_size": null}}}]}